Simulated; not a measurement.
{"material": "amorphous Bi₅₂Ta₄₈ oxide", "family": "optical oxide films and glasses", "design": {"base": "Bi", "second": "Ta", "second_percent": 48, "third": null, "third_percent": 0, "fourth": null, "fourth_percent": 0}, "nominal_atomic_percent": {"Bi": 17.45, "O": 66.44, "Ta": 16.11}, "method": "One cell of this glass, which learned potentials quenched from the melt and DFT then relaxed. One cell's values scatter about the glass's. Springs kept the hot anions from pairing. So fast a quench leaves more disorder than a real glass has, and the composition may really crystallise or unmix. VASP then calculated the cells in r²SCAN+rVV10 at one k-point, without spin. A cell counts as relaxed if no force is over 0.15 eV/Å. A learned potential proposes how the ions follow a strain or a field, and directions in which it slides are pinned. That can leave one cell's modulus a fifth too high. The moduli are Voigt's averages, an upper bound. Neighbours are counted within 1.32 times the cation's usual distance to its three nearest anions, and their means are over the cations. The mean bond length averages each kind of bond's median. The formation energy is from the elements' crystals and molecules, whose runs had their own cutoff and k-meshes, with no correction. The electrons' responses are plain r²SCAN's. ε∞ and the Born charges are from our DFT code, by perturbation theory on a 3×3×3 mesh, and the ions' part of κ from its r²SCAN+rVV10 forces at one k-point. For the charges and the ions' part, our DFT code first relaxed each cell's atoms and volume again, in r²SCAN+rVV10. ε∞, the other values and any relaxed structure shown are of the cells as VASP had relaxed them. The spectrum is VASP's, of independent electrons on a 2×2×2 mesh, with the empty bands raised by HSE06's shift. Tauc's line is fitted where α is 30,000 to 200,000 per cm, and no gap is given where it ends well below the cells' lowest transitions. The index is at 633 nm, from our DFT code's ε∞, with that spectrum's dispersion.", "check_against_measurements": {"summary": "Against measurements on dense films and bulk glasses of oxides and oxynitrides, this method's mean error, and its root-mean-square error in a change, were: density 1% low and 5% (45 cases); Young's modulus 18% low and 21% (29 cases); index 1% high and 3% (34 cases); dielectric constant κ 3% low and 37% (76 cases); Tauc gap 13% low and 23% (31 cases, and 1 with no value). Over amorphous materials of all sorts, they were 1% high and 2% for 50 bond lengths, and 1% high and 13% for 53 coordination numbers. No formation energy or thermal conductivity was compared. Those cases had ε∞, the Born charges and the forces from VASP, so the index and κ with our DFT code's haven't been compared with measurements.", "properties": {"density": {"bar": "met", "least_change_taken_as_resolved": "12%"}, "Young's modulus": {"bar": "missed, with an error in a change of 21% (23% among films), against a bar of 11% and 64% for predicting no change", "least_change_taken_as_resolved": "26%"}, "refractive index": {"bar": "missed, with an error in a change of 4.1% among films, against a bar of 3.5% and 19% for predicting no change", "least_change_taken_as_resolved": "7%"}, "dielectric constant κ": {"bar": "missed, with an error in a change of 37% (45% among films), against a bar of 15% and 90% for predicting no change", "least_change_taken_as_resolved": "57%"}, "Tauc gap": {"bar": "missed, with an error in a change of 23%, against a bar of 9% and 39% for predicting no change", "least_change_taken_as_resolved": "26%"}, "mean bond length": {"bar": "missed, with an error in a change of 2.7% among films, against a bar of 2% and 22% for predicting no change", "least_change_taken_as_resolved": "4%"}, "mean coordination number": {"bar": "missed, with an error in a change of 13% (15% among films), against a bar of 10% and 69% for predicting no change", "least_change_taken_as_resolved": "17%"}}}, "atoms_in_the_cell": {"Bi": 18, "O": 67, "Ta": 16}, "density_g_per_cm3": 8.298, "youngs_modulus_gpa": 64.943, "mean_coordination": 5.765, "mean_bond_length_angstrom": 2.145, "formation_energy_ev_per_atom": -2.311, "static_dielectric_constant": 26.685, "refractive_index": 2.252, "tauc_gap_ev": 3.894, "bulk_modulus_gpa": 48.756, "shear_modulus_gpa": 25.408, "electronic_dielectric_constant": 4.802, "hse06_gap_between_levels_at_gamma_ev": 3.935, "failures": [], "structure_from_the_learned_potential": {"cubic_cell_side_angstrom": 11.647, "positions_angstrom": {"Bi": [[3.386, 10.129, 11.619], [6.644, 11.375, 1.751], [10.779, 2.329, 7.291], [0.247, 8.983, 2.306], [7.515, 6.706, 2.523], [3.773, 6.612, 5.846], [10.654, 5.568, 1.569], [5.325, 2.246, 5.91], [9.77, 10.155, 11.11], [0.874, 3.59, 4.699], [4.175, 6.01, 11.239], [4.217, 2.021, 0.385], [7.911, 10.051, 5.328], [9.682, 2.355, 11.206], [9.843, 0.527, 2.8], [2.833, 11.287, 3.527], [1.181, 0.998, 9.79], [8.406, 6.216, 8.485]], "O": [[6.978, 7.192, 0.531], [6.468, 4.866, 2.5], [2.499, 4.293, 1.428], [8.012, 10.783, 3.355], [2.434, 5.513, 7.341], [10.654, 7.464, 6.696], [10.666, 7.784, 3.674], [5.979, 7.746, 3.481], [9.636, 0.417, 7.737], [4.44, 3.67, 9.601], [6.645, 3.58, 11.531], [11.636, 6.545, 11.185], [0.041, 4.656, 7.863], [6.646, 3.801, 5.638], [7.862, 8.272, 9.737], [5.691, 1.319, 10.572], [5.133, 7.504, 10.205], [3.2, 7.454, 3.864], [10.377, 0.404, 10.612], [5.779, 1.816, 8.04], [4.733, 10.152, 3.719], [0.098, 4.14, 2.802], [10.282, 10.483, 1.529], [9.731, 5.146, 9.729], [2.595, 7.429, 11.374], [0.332, 6.879, 8.866], [3.883, 11.013, 7.812], [0.325, 0.912, 5.881], [7.577, 10.103, 0.197], [4.25, 8.528, 6.706], [5.049, 9.11, 1.038], [8.902, 5.432, 6.416], [11.374, 2.867, 9.755], [5.814, 2.025, 1.962], [2.034, 2.332, 8.294], [0.044, 5.602, 5.3], [8.921, 4.091, 1.28], [2.325, 8.787, 8.996], [8.294, 7.873, 5.043], [1.028, 6.653, 2.203], [6.906, 4.783, 8.922], [1.864, 7.699, 6.348], [3.363, 0.428, 10.174], [3.924, 0.113, 1.255], [0.746, 10.076, 7.372], [4.055, 3.669, 6.827], [6.909, 11.197, 8.594], [8.086, 2.819, 3.638], [5.241, 10.159, 10.305], [8.301, 1.182, 1.401], [11.008, 1.797, 1.361], [9.147, 5.312, 3.992], [1.683, 2.034, 2.976], [2.653, 4.922, 4.244], [7.229, 0.681, 6.008], [11.532, 4.162, 0.212], [0.512, 10.595, 3.725], [2.291, 10.393, 5.504], [4.13, 6.618, 1.71], [7.988, 2.141, 9.423], [1.979, 4.826, 9.852], [2.59, 9.544, 2.215], [10.011, 10.381, 5.44], [1.743, 1.937, 11.609], [0.42, 9.407, 11.09], [10.356, 3.061, 5.223], [8.629, 2.789, 6.997]], "Ta": [[2.76, 9.528, 7.24], [0.972, 2.837, 1.462], [8.536, 3.85, 5.287], [2.6, 5.801, 2.585], [1.156, 7.908, 10.305], [0.589, 6.366, 6.972], [4.436, 8.54, 2.801], [2.992, 3.908, 8.376], [7.321, 3.296, 1.956], [9.83, 6.835, 5.059], [5.103, 0.031, 9.166], [0.203, 10.759, 5.711], [6.558, 8.569, 10.965], [7.89, 0.992, 7.749], [11.637, 4.927, 9.895], [6.396, 3.189, 9.741]]}}, "structure_relaxed_by_dft": {"cubic_cell_side_angstrom": 11.565, "positions_angstrom": {"Bi": [[3.333, 10.053, 11.536], [6.506, 11.319, 1.66], [10.748, 2.38, 7.275], [0.264, 8.982, 2.278], [7.419, 6.587, 2.429], [3.812, 6.512, 5.814], [10.607, 5.599, 1.586], [5.302, 2.183, 5.836], [9.713, 10.021, 11.033], [0.908, 3.559, 4.706], [4.515, 5.997, 11.214], [4.124, 2.059, 0.365], [7.758, 10.01, 5.253], [9.592, 2.335, 11.167], [9.704, 0.516, 2.855], [2.822, 11.299, 3.489], [1.117, 0.918, 9.719], [8.315, 6.212, 8.397]], "O": [[6.582, 6.943, 0.423], [6.341, 4.787, 2.554], [2.521, 4.235, 1.409], [7.857, 10.746, 3.27], [2.435, 5.482, 7.304], [10.571, 7.455, 6.675], [10.546, 7.725, 3.594], [5.976, 7.688, 3.497], [9.63, 0.357, 7.69], [4.385, 3.608, 9.534], [6.556, 3.552, 11.468], [11.564, 6.487, 11.149], [0.059, 4.597, 7.773], [6.59, 3.78, 5.592], [7.926, 8.174, 9.78], [5.662, 1.288, 10.524], [5.134, 7.51, 9.884], [3.194, 7.414, 3.878], [10.319, 0.387, 10.56], [5.748, 1.789, 7.996], [4.788, 10.146, 3.681], [0.132, 4.143, 2.802], [10.177, 10.393, 1.545], [9.64, 5.129, 9.626], [2.721, 7.303, 11.25], [0.367, 6.793, 8.842], [3.873, 10.961, 7.712], [0.373, 0.972, 5.824], [7.559, 9.951, 0.214], [4.262, 8.463, 6.67], [5.041, 9.046, 1.028], [8.894, 5.379, 6.37], [11.263, 2.826, 9.674], [5.681, 2.031, 1.996], [1.963, 2.264, 8.211], [0.052, 5.601, 5.242], [8.775, 4.155, 1.278], [2.295, 8.766, 8.945], [8.213, 7.833, 5.053], [1.052, 6.632, 2.172], [6.818, 4.753, 8.858], [1.874, 7.662, 6.317], [3.335, 0.413, 10.094], [3.804, 0.148, 1.277], [0.723, 10.061, 7.327], [3.979, 3.587, 6.741], [6.89, 11.087, 8.527], [8.046, 2.74, 3.618], [5.231, 10.089, 10.236], [8.184, 1.244, 1.363], [10.915, 1.776, 1.411], [9.008, 5.31, 3.931], [1.689, 2.03, 2.997], [2.694, 4.882, 4.23], [7.198, 0.683, 5.96], [11.429, 4.116, 0.221], [0.521, 10.66, 3.656], [2.254, 10.303, 5.439], [4.135, 6.6, 1.745], [7.955, 2.1, 9.385], [1.93, 4.72, 9.785], [2.605, 9.49, 2.23], [9.894, 10.383, 5.286], [1.696, 1.903, 11.529], [0.525, 9.311, 11.15], [10.289, 3.041, 5.151], [8.562, 2.766, 6.969]], "Ta": [[2.747, 9.451, 7.164], [0.946, 2.821, 1.467], [8.487, 3.817, 5.238], [2.615, 5.756, 2.56], [1.234, 7.809, 10.288], [0.587, 6.355, 6.928], [4.428, 8.505, 2.823], [2.931, 3.843, 8.308], [7.246, 3.231, 1.949], [9.748, 6.808, 5.029], [5.076, 0.043, 9.078], [0.18, 10.741, 5.663], [6.473, 8.516, 10.835], [7.904, 0.965, 7.716], [11.547, 4.88, 9.839], [6.339, 3.141, 9.666]]}}, "run_times": ["r²SCAN response to a field in our DFT code, 8 runs (101 to 102 atoms): 43 to 53 s each on one H100.", "r²SCAN+rVV10 relaxation in our DFT code, 4 runs (101 to 102 atoms): 209 to 287 s each on 8 vCPUs (AMD EPYC, Intel Xeon).", "r²SCAN+rVV10 force constants in our DFT code, along moves proposed by the learned potential PET-MAD-S 1.6, 4 runs (101 to 102 atoms): 141 to 328 s each on 8 vCPUs (AMD EPYC, Intel Xeon)."]}